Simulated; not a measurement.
{"formula": "Ni9SbAs2", "space_group": "P4/mmm", "property": "plasma frequency and Fermi velocity", "method": {"name": "r²SCAN", "program": "The DFT code and BoltzTraP2 26.3.1", "known_error": "In our tests on 28 metals, its plasma frequencies missed the measured ones by 13% in the median and were mostly too high, most of all in the magnets Fe and FeSn, at 1.7 and 2.6 times the measured."}, "notes": ["BoltzTraP2 interpolated the bands from 945 irreducible k-points. The sums over the Fermi surface are at 300 K, without spin–orbit coupling. The plasma frequency is Drude's, unscreened. All electrons are taken to have one mean free path λ, which isn't calculated. Correlations that make electrons heavier are left out.", "These are the figures of the magnetic order that is given, and can change much with that order."], "caution": "The crystal's structure or ground state is in some doubt; see the notes after the results.", "values": {"plasma_frequency_eV": 3.95, "rms_fermi_velocity_1e5_m_per_s": 2.95, "resistivity_times_mean_free_path_1e-16_ohm_m2": 11.5, "lowest_plasma_frequency_eV": 3.56, "highest_plasma_frequency_eV": 4.13, "resistivity_times_mean_free_path_along_best_axis_1e-16_ohm_m2": 10.3, "resistivity_times_mean_free_path_along_worst_axis_1e-16_ohm_m2": 15.1, "spin_polarisation_of_current_percent": 71}, "structure": {"cell": {"a": 3.617, "c": 10.762}, "sites": [["Ni", "1a", 0, 0, 0], ["Ni", "2e", 0, 0.5, 0.5], ["Ni", "2g", 0, 0, 0.3387], ["Ni", "4i", 0, 0.5, 0.1766], ["Sb", "1c", 0.5, 0.5, 0], ["As", "2h", 0.5, 0.5, 0.337]], "relaxed_in": "r²SCAN", "starting_structure": "a calculated one from the Alexandria database"}, "ground_state": {"method": "r²SCAN", "program": "dft", "energy_above_hull_meV_per_atom": 72, "magnetic_order": "ferromagnetic", "kind_of_order_is_decided_in_this_method": false}, "notes_on_the_results": {"notes": ["The plasma frequency is 4.13 eV in the ab plane and 3.56 along c, with a root mean square of 3.95.", "The resistivity times λ is 10.3 × 10⁻¹⁶ Ω m² in the ab plane and 15.1 along c, with a harmonic mean of 11.5.", "The mean plasma frequency is 3.65 eV for the majority spin and 1.50 eV for the minority spin, which add in squares. In these sums the two spins have 0.30 and 0.50 states per eV and atom, with root-mean-square velocities of 4.45 and 1.42 × 10⁵ m/s. With one relaxation time, the current's spin polarisation is 71%, in favour of the majority spin.", "The remaining notes are on the crystal's structure and ground state.", "The magnetic order is undecided, since the lowest states are too close to rank with confidence. DFT often gives a metal weak moments that the real one lacks, so this one's may not be real."]}, "run_times": {"this_property": ["r²SCAN single point with band energies, 9 runs (12 atoms, 588 k-points, spin-polarised): from 19 s (bands at 60 k-points) to 47 s (bands at 320 k-points) on 16 vCPUs, summing to 4.7 min.", "BoltzTraP2, band interpolation and Boltzmann transport, 4 runs (12 atoms): from 11 s (19 bands, 60 irreducible k-points) to 14 s (20 bands, 945 irreducible k-points) on 4 vCPUs (AMD EPYC), summing to 47 s.", "Together these used 79 vCPU-minutes."]}}